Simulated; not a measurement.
{"material": "amorphous SiO₂/largely crystalline HfO₂ with an oxide layer of La", "family": "dipole layers between amorphous silica and largely crystalline hafnia", "design": {"dopant": "La", "codopant": null, "share": 50}, "added_cations_1e14_per_cm2": {"La": 7.26}, "method": "Learned potentials made this structure. NEP89 quenched the two films, and PET-MAD relaxed them, and then, with every mass set to 25 u, melted the middle of the stack at 5000 K, held it at 3200 K for 4.5 ps, cooled it to 1400 K in 9 ps and then to 100 K, and relaxed it. r²SCAN at 500 eV (PAW, Γ point, dipole correction) then relaxed it for up to 12 steps, towards 0.12 eV/Å. Atoms tagged 0 stayed where the potentials put them, and those tagged 2 moved as one body. The undoped stacks' and crystalline oxides' values were calculated beforehand in the DFT code, with the same PAW files. A threshold shift is the vacuum step of a blank, which is the same stack with a layer of HfO₂, less this stack's.", "check_against_measurements": "This method missed its check: for six elements, differences between mean shifts were 0.32 V off, where 0.25 was allowed and predicting no change gives 0.44. That supports a large change's direction, and not its size. The other quantities are unchecked.", "limits": "There is no silicon channel, gate metal or fixed charge, and the layer was put at the interface by hand. The potentials have no explicit long-range electrostatics. PET-MAD's energies favour large dipoles more than r²SCAN's do, so it probably exaggerates differences between layers. The slab's free faces can set its gap. The melt's height is fixed by an assumed volume for each oxide, which the added thickness mostly repeats.", "note": "This is one small glass. Its step scatters from glass to glass by 0.6 to 1.2 V, depending on the layer, so only the mean of many is a prediction. A state's shares are as the DFT code divides it among the atoms, and another division would give other shares.", "zero_of_the_shifts": "The blank only adds HfO₂ to HfO₂, which should shift nothing, yet its vacuum step lies 0.26 ± 0.05 V from that of the stack with no layer, for an unknown cause. So the zero of these shifts is unsure by about that much, and those from the blank were mostly more negative than the measured ones.", "threshold_shift_of_all_cells_V": {"mean": -0.573, "standard_error": 0.06, "cells": 127, "mean_from_the_stack_with_no_layer": -0.309}, "r2SCAN": {"vacuum_step_hafnia_less_silica_eV": -0.954, "slab_gap_eV": 4.339, "highest_filled_state_shares": {"O": 0.95, "Si": 0.0, "Hf": 0.04, "La": 0.01}, "lowest_empty_state_shares": {"O": 0.4, "Si": 0.0, "Hf": 0.45, "La": 0.15}, "threshold_shift_V": -0.736, "largest_force_left_eV_per_angstrom": 0.068, "dopants": {"La": {"effective_coordination_number": 5.45, "oxygen_bond_angstrom": 2.426, "share_of_its_oxygens_on_Si": 0.53, "share_of_its_oxygens_on_Hf": 0.59}}, "Si_O_Si_bridges": 38, "oxygens_on_one_Si": 20, "O_O_bonds": 0}, "structure_from_the_learned_potentials": {"cell_angstrom": [10.5, 10.5, 29.0], "elements": "O O O O O O O O O Si O O Si Si O Si Si Si O O O O O O O Si O O O O O Si O O O O O O O O O O Si Si Si O Si O O O Si O O O Si Si O O Si Si Si O Si O Si Si O O Si O Si Si O Hf O O O O O O O Hf Hf O O O Hf Hf O Hf O O O Hf Hf O Hf O O O Hf O O O O O O Hf O O O O Hf O O Hf O Hf Hf O O O O Hf O Hf O O O O O Hf O Hf Hf O Hf Hf O Hf O Hf O O La O La O O La O O La O O O O La La O O La La O", "tags": "10010001001010111010110111011000110111100011001000000010111011111011000022212112122111212112221111111212121121222111112212211211122222122122212211111111111111111111", "positions_angstrom": [[2.09, 2.298, 10.371], [7.977, 2.748, 6.676], [0.426, 9.484, 7.258], [1.152, 7.943, 10.729], [2.584, 2.646, 5.548], [4.185, 0.449, 6.01], [9.515, 9.741, 5.072], [1.749, 5.652, 9.782], [2.039, 4.202, 7.575], [7.746, 1.691, 7.871], [3.294, 9.775, 14.362], [6.371, 1.012, 7.415], [2.458, 1.072, 9.319], [0.568, 9.525, 5.632], [5.845, 4.267, 13.065], [5.352, 5.247, 9.442], [5.42, 2.018, 19.319], [9.56, 9.828, 8.046], [6.284, 10.023, 10.133], [1.297, 8.131, 5.134], [8.469, 6.165, 9.943], [4.016, 0.706, 9.504], [8.597, 4.931, 5.434], [0.371, 3.973, 16.042], [7.562, 1.996, 9.49], [2.181, 2.513, 12.01], [0.085, 3.268, 6.046], [4.899, 0.608, 18.659], [0.94, 5.847, 12.324], [8.351, 9.051, 7.29], [9.152, 0.88, 7.876], [5.559, 10.349, 6.668], [3.554, 3.314, 12.381], [2.025, 3.744, 18.148], [2.138, 6.81, 7.31], [1.519, 10.365, 9.796], [9.703, 9.303, 9.57], [5.909, 2.014, 11.691], [0.917, 3.212, 12.789], [9.245, 4.48, 8.018], [2.243, 1.184, 7.701], [7.773, 6.522, 7.386], [1.801, 6.538, 11.167], [5.874, 7.151, 15.875], [9.147, 3.828, 6.51], [1.614, 5.299, 5.252], [5.125, 3.45, 11.907], [8.038, 7.598, 5.049], [1.598, 0.23, 5.299], [6.657, 4.666, 8.645], [1.607, 3.85, 6.056], [4.051, 5.562, 8.568], [10.165, 6.702, 6.414], [6.602, 9.758, 5.528], [7.48, 1.699, 11.128], [1.216, 6.734, 5.975], [1.365, 1.048, 15.142], [7.428, 7.49, 15.594], [4.895, 9.834, 9.413], [2.69, 1.112, 6.131], [4.624, 7.588, 11.172], [5.675, 6.616, 10.302], [2.732, 0.807, 14.347], [4.001, 8.666, 10.125], [0.537, 9.412, 10.619], [8.066, 5.465, 8.566], [4.98, 4.079, 10.45], [8.536, 2.737, 11.804], [8.619, 6.443, 6.013], [5.19, 9.317, 7.899], [2.451, 5.576, 8.323], [8.099, 9.102, 5.679], [5.605, 3.814, 22.134], [4.136, 7.315, 23.521], [2.84, 2.068, 23.896], [9.447, 2.086, 19.496], [5.282, 9.064, 23.947], [6.871, 7.265, 18.521], [4.248, 5.691, 19.42], [8.135, 3.816, 21.944], [3.344, 6.729, 11.689], [6.722, 5.564, 22.425], [1.471, 2.068, 22.421], [0.538, 6.792, 15.281], [7.036, 5.47, 20.346], [1.82, 5.548, 20.269], [1.472, 9.066, 22.419], [6.089, 5.276, 18.518], [0.033, 2.064, 23.948], [5.828, 9.114, 18.573], [9.73, 7.536, 18.139], [2.841, 9.069, 23.894], [2.839, 5.571, 23.895], [4.135, 0.314, 23.524], [8.529, 3.823, 19.883], [7.314, 10.396, 18.017], [3.03, 3.808, 19.798], [1.997, 7.523, 18.063], [4.239, 2.123, 20.421], [9.182, 1.483, 15.66], [0.83, 4.883, 14.384], [2.885, 7.316, 21.937], [6.771, 0.022, 15.029], [5.28, 5.564, 23.947], [9.489, 9.283, 14.89], [8.09, 5.567, 23.9], [2.721, 5.318, 14.939], [8.352, 10.333, 16.167], [0.355, 3.817, 22.135], [4.202, 8.884, 19.716], [0.356, 7.317, 22.134], [0.034, 9.066, 23.947], [9.386, 7.316, 23.527], [9.786, 10.439, 17.892], [1.739, 9.052, 20.313], [9.131, 7.312, 14.548], [2.336, 1.045, 12.717], [0.535, 9.038, 18.639], [4.134, 3.814, 23.525], [8.136, 0.316, 21.942], [1.812, 2.025, 20.265], [8.092, 2.068, 23.902], [8.137, 7.315, 21.942], [3.034, 0.363, 19.836], [5.735, 5.648, 16.566], [6.723, 2.066, 22.427], [10.454, 9.917, 11.984], [6.875, 1.99, 20.091], [4.86, 6.991, 14.641], [2.885, 0.317, 21.938], [5.607, 0.316, 22.134], [9.388, 0.315, 23.525], [0.357, 0.316, 22.13], [1.471, 5.568, 22.421], [3.01, 7.23, 19.839], [5.282, 2.065, 23.951], [6.723, 9.066, 22.424], [8.481, 0.282, 19.673], [5.609, 7.315, 22.133], [9.385, 3.816, 23.528], [8.091, 9.069, 23.899], [8.467, 7.287, 19.788], [2.883, 3.816, 21.94], [0.033, 5.566, 23.949], [2.858, 7.745, 15.427], [1.948, 0.053, 18.182], [0.521, 5.568, 17.793], [5.068, 3.378, 18.482], [8.652, 7.326, 12.658], [5.525, 10.473, 13.318], [9.583, 5.5, 19.766], [7.818, 0.33, 11.966], [9.163, 4.967, 11.861], [3.994, 1.783, 14.666], [5.099, 8.26, 16.84], [9.57, 9.111, 20.11], [9.333, 5.241, 14.08], [9.899, 1.071, 13.446], [4.591, 4.145, 14.964], [5.574, 8.316, 12.229], [7.009, 9.157, 20.281], [0.586, 1.907, 17.246], [7.757, 8.466, 10.943], [7.69, 4.145, 18.16]]}, "structure_after_r2SCAN": {"cell_angstrom": [10.5, 10.5, 29.0], "elements": "O O O O O O O O O Si O O Si Si O Si Si Si O O O O O O O Si O O O O O Si O O O O O O O O O O Si Si Si O Si O O O Si O O O Si Si O O Si Si Si O Si O Si Si O O Si O Si Si O Hf O O O O O O O Hf Hf O O O Hf Hf O Hf O O O Hf Hf O Hf O O O Hf O O O O O O Hf O O O O Hf O O Hf O Hf Hf O O O O Hf O Hf O O O O O Hf O Hf Hf O Hf Hf O Hf O Hf O O La O La O O La O O La O O O O La La O O La La O", "tags": "10010001001010111010110111011000110111100011001000000010111011111011000022212112122111212112221111111212121121222111112212211211122222122122212211111111111111111111", "positions_angstrom": [[2.099, 2.167, 10.336], [7.977, 2.748, 6.676], [0.426, 9.484, 7.258], [1.096, 7.821, 10.753], [2.584, 2.646, 5.548], [4.185, 0.449, 6.01], [9.515, 9.741, 5.072], [1.751, 5.589, 9.771], [2.039, 4.202, 7.575], [7.746, 1.691, 7.871], [3.37, 9.442, 14.249], [6.371, 1.012, 7.415], [2.475, 0.949, 9.296], [0.568, 9.525, 5.632], [5.956, 4.144, 12.754], [5.314, 5.122, 9.43], [5.56, 1.375, 19.202], [9.56, 9.828, 8.046], [6.307, 9.871, 10.158], [1.297, 8.131, 5.134], [8.475, 6.151, 9.944], [4.021, 0.565, 9.529], [8.597, 4.931, 5.434], [0.492, 3.502, 15.898], [7.58, 1.944, 9.498], [2.265, 2.269, 11.964], [0.085, 3.268, 6.046], [5.037, -0.02, 18.513], [0.903, 5.626, 12.28], [8.351, 9.051, 7.29], [9.152, 0.88, 7.876], [5.559, 10.349, 6.668], [3.633, 3.103, 12.318], [2.206, 3.114, 18.01], [2.138, 6.81, 7.31], [1.547, 10.221, 9.747], [9.698, 9.26, 9.557], [5.932, 1.812, 11.601], [1.014, 2.926, 12.776], [9.245, 4.48, 8.018], [2.243, 1.184, 7.701], [7.773, 6.522, 7.386], [1.756, 6.416, 11.181], [5.985, 6.648, 15.789], [9.147, 3.828, 6.51], [1.614, 5.299, 5.252], [5.157, 3.254, 11.708], [8.038, 7.598, 5.049], [1.598, 0.23, 5.299], [6.657, 4.666, 8.645], [1.607, 3.85, 6.056], [4.051, 5.562, 8.568], [10.165, 6.702, 6.414], [6.602, 9.758, 5.528], [7.516, 1.535, 11.108], [1.216, 6.734, 5.975], [1.446, 0.712, 14.989], [7.518, 7.095, 15.569], [4.912, 9.703, 9.441], [2.69, 1.112, 6.131], [4.614, 7.425, 11.213], [5.637, 6.379, 10.427], [2.818, 0.475, 14.21], [4.049, 8.489, 10.114], [0.543, 9.312, 10.593], [8.066, 5.465, 8.566], [4.9, 3.802, 10.232], [8.572, 2.544, 11.826], [8.619, 6.443, 6.013], [5.19, 9.317, 7.899], [2.451, 5.576, 8.323], [8.099, 9.102, 5.679], [5.777, 3.15, 21.979], [4.308, 6.65, 23.366], [3.012, 1.403, 23.741], [9.599, 1.47, 19.408], [5.454, 8.4, 23.792], [7.013, 6.636, 18.393], [4.405, 5.078, 19.245], [8.307, 3.151, 21.789], [3.283, 6.644, 11.749], [6.894, 4.9, 22.27], [1.643, 1.403, 22.266], [0.653, 6.408, 15.229], [7.182, 4.81, 20.19], [2.001, 4.908, 20.112], [1.644, 8.402, 22.264], [6.242, 4.648, 18.362], [0.205, 1.4, 23.793], [5.983, 8.495, 18.472], [9.859, 6.941, 17.985], [3.013, 8.405, 23.739], [3.011, 4.906, 23.74], [4.307, -0.35, 23.369], [8.668, 3.206, 19.726], [7.449, 9.8, 17.933], [3.228, 3.178, 19.643], [2.164, 6.932, 17.919], [4.395, 1.453, 20.319], [9.279, 1.088, 15.702], [0.892, 4.522, 14.294], [3.058, 6.652, 21.782], [6.938, -0.359, 14.918], [5.452, 4.899, 23.791], [9.641, 8.886, 14.884], [8.262, 4.903, 23.745], [2.782, 4.943, 14.855], [8.464, 9.902, 16.109], [0.527, 3.152, 21.98], [4.377, 8.253, 19.623], [0.528, 6.652, 21.978], [0.206, 8.402, 23.792], [9.558, 6.651, 23.372], [9.933, 9.866, 17.802], [1.894, 8.413, 20.158], [9.235, 6.95, 14.557], [2.489, 0.774, 12.579], [0.679, 8.432, 18.492], [4.306, 3.149, 23.37], [8.308, -0.348, 21.787], [1.97, 1.362, 20.09], [8.264, 1.403, 23.746], [8.309, 6.65, 21.787], [3.19, -0.283, 19.679], [5.913, 5.114, 16.421], [6.895, 1.402, 22.271], [10.466, 9.815, 11.962], [7.018, 1.33, 19.962], [4.989, 6.478, 14.539], [3.057, -0.348, 21.783], [5.779, -0.348, 21.979], [9.56, -0.35, 23.37], [0.529, -0.348, 21.975], [1.643, 4.903, 22.266], [3.175, 6.605, 19.686], [5.454, 1.4, 23.796], [6.895, 8.401, 22.269], [8.656, -0.338, 19.564], [5.781, 6.65, 21.978], [9.557, 3.151, 23.373], [8.263, 8.404, 23.744], [8.624, 6.673, 19.632], [3.055, 3.152, 21.785], [0.205, 4.902, 23.794], [2.966, 7.353, 15.294], [2.113, -0.596, 18.006], [0.719, 4.996, 17.671], [5.194, 2.762, 18.419], [8.67, 7.065, 12.692], [5.596, 10.287, 13.273], [9.736, 4.869, 19.596], [7.857, 0.171, 11.951], [9.048, 4.804, 11.837], [4.086, 1.449, 14.544], [5.163, 7.697, 16.762], [9.743, 8.475, 19.984], [9.377, 4.896, 14.051], [9.898, 0.924, 13.45], [4.706, 3.864, 14.708], [5.577, 8.15, 12.258], [7.192, 8.493, 20.146], [0.762, 1.352, 17.174], [7.828, 8.352, 11.032], [7.801, 3.471, 18.008]]}, "run_times": ["melt and quench of 2 cells with the learned potential PET-MAD, 64 runs (164 atoms): 2,375 to 5,383 s each on 4 vCPUs (AMD EPYC, Intel Xeon).", "r²SCAN relaxation, 128 runs (164 atoms): 133 to 978 s each on 16 vCPUs (AMD EPYC, Intel Xeon).", "HSE06 single point, 4 runs (164 atoms): 462 to 799 s each on 16 vCPUs (AMD EPYC, Intel Xeon)."]}